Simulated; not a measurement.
{"material": "Pt(001) on Mo₂N(101) (anti-anatase structure)", "family": "metal films on ceramics with which they would react", "design": {"metal": "Pt(001)", "substrate": "Mo2N(101)"}, "interface": "Pt(001) on Mo₂N(101) (anti-anatase structure)", "metal_structure": "fcc", "model": "A clean film on a clean face, at 0 K. It is strained to a common cell with at least six of its atoms to a layer, and never to a smaller one or a multiple of that, even where the two lattices match, so it usually meets the face at many different sites. The work of adhesion is the work to part them, or twice the metal's surface energy if that is less. The contact angle follows from it by the Young–Dupré equation.", "method": "r²SCAN+rVV10 with PAW at 450 eV, in the DFT code. The learned potential PET-MAD searched for the face's reconstruction and the film's placing, and DFT relaxed the lowest that it found, with the ceramic's lower half held and the film's outer layers rigid. There is no dipole correction. Each material's crystal and surface energy, and an insulator's band edges, were calculated once beforehand, and aren't among this design's timed runs.", "check_against_measurements": {"summary": "This method failed its check. On 45 pairs that would react, changes in the work of adhesion were 1.3 J/m² from those of liquid drops, mostly read at second hand, where 0.45 was allowed and predicting none gives 0.94. Under half of the large changes had the right sign. The drops' works were divided by 0.78, for temperature. A real drop lies on the products of its reaction, while this film lies on the unreacted crystal. The angle was not scored, and the height and any barrier are unchecked.", "properties": {}}, "work_of_adhesion_J_per_m2": 3.94, "work_to_part_J_per_m2": 3.94, "work_to_part_before_sides_relax_J_per_m2": 4.64, "work_to_part_by_PET_MAD_J_per_m2": 3.23, "given_back_as_sides_relax_J_per_m2": {"film": 0.39, "ceramic": 0.31}, "contact_angle_degrees": 55, "metal_surface_energy_J_per_m2": 2.5, "ceramic_surface_energy_mean_of_both_faces_J_per_m2": 2.63, "first_layer_above_highest_ceramic_atom_angstrom": 1.84, "first_layer_to_nearest_ceramic_atom": {"Pt–Mo": {"least_angstrom": 2.43, "mean_angstrom": 2.66, "film_atoms": 10, "film_atoms_near_the_least": 9, "near_means_within_angstrom": 0.35}, "Pt–N": {"least_angstrom": 2.0, "mean_angstrom": 2.71, "film_atoms": 10, "film_atoms_near_the_least": 4, "near_means_within_angstrom": 0.35}}, "in_the_top_angstrom_of_a_cell_of_the_bare_face": "1 N and 1 Mo", "area_angstrom2": 76.2, "film_principal_strains": [0.0079, -0.0185], "angle_as_laid_between_film_shortest_in_plane_bond_and_face_shortest_repeat_degrees": 9.2, "k_mesh": [3, 3, 1], "crystals": ["Mo₂N is indexed in I41/amd, with a = 4.248 Å, c = 7.903 Å, as DFT relaxed it. It started from the Crystallography Open Database's entry 1541975, which PET-MAD relaxed first."], "structure_relaxed_by_PET_MAD": {"cell_angstrom": [[-6.781, -3.839, 0.0], [6.292, -7.678, 0.0], [0.0, 0.0, 29.074]], "elements": ["Mo", "Mo", "Mo", "Mo", "N", "N", "N", "N", "N", "N", "N", "N", "Mo", "Mo", "Mo", "Mo", "Mo", "Mo", "Mo", "Mo", "Mo", "Mo", "Mo", "Mo", "Mo", "Mo", "Mo", "Mo", "N", "N", "N", "N", "N", "N", "N", "N", "Mo", "Mo", "Mo", "Mo", "Mo", "Mo", "Mo", "Mo", "Mo", "Mo", "Mo", "Mo", "Mo", "Mo", "Mo", "Mo", "N", "N", "N", "N", "N", "N", "N", "N", "Mo", "Mo", "Mo", "Mo", "Mo", "Mo", "Mo", "Mo", "Mo", "Mo", "Mo", "Mo", "Pt", "Pt", "Pt", "Pt", "Pt", "Pt", "Pt", "Pt", "Pt", "Pt", "Pt", "Pt", "Pt", "Pt", "Pt", "Pt", "Pt", "Pt", "Pt", "Pt", "Pt", "Pt", "Pt", "Pt", "Pt", "Pt", "Pt", "Pt", "Pt", "Pt", "Pt", "Pt", "Pt", "Pt", "Pt", "Pt", "Pt", "Pt", "Pt", "Pt"], "positions_angstrom": [[0.931, -7.499, 5.693], [2.749, -3.659, 5.693], [-2.215, -3.659, 5.693], [5.895, -7.499, 5.693], [1.841, -5.582, 5.5], [-3.122, -5.582, 5.5], [-1.305, -1.743, 5.5], [0.024, -9.421, 5.5], [-0.752, -6.705, 6.407], [1.065, -2.866, 6.407], [-3.898, -2.866, 6.407], [4.211, -6.705, 6.407], [0.201, -4.809, 6.519], [-4.762, -4.809, 6.519], [3.347, -8.648, 6.519], [-1.616, -8.648, 6.519], [-2.34, -5.95, 7.386], [-0.522, -2.111, 7.386], [0.806, -9.79, 7.386], [2.624, -5.95, 7.386], [0.314, -7.211, 8.244], [2.132, -3.372, 8.244], [-2.832, -3.372, 8.244], [5.278, -7.211, 8.244], [-0.308, -4.564, 9.161], [-5.272, -4.564, 9.161], [2.838, -8.403, 9.161], [-2.126, -8.403, 9.161], [-1.33, -6.432, 9.241], [0.487, -2.593, 9.241], [-4.476, -2.593, 9.241], [3.633, -6.432, 9.241], [1.153, -7.596, 10.17], [2.971, -3.756, 10.17], [-1.993, -3.756, 10.17], [6.117, -7.596, 10.17], [1.974, -5.634, 10.222], [-2.989, -5.634, 10.222], [-1.172, -1.795, 10.222], [0.157, -9.474, 10.222], [-0.555, -6.828, 11.187], [1.274, -2.929, 11.216], [-3.671, -2.949, 11.187], [4.438, -6.79, 11.13], [-0.932, -4.292, 11.952], [-5.894, -4.245, 12.018], [2.176, -8.073, 12.032], [-2.822, -8.107, 12.033], [1.298, -5.344, 12.954], [-3.498, -5.39, 12.858], [-1.707, -1.485, 12.892], [-0.461, -9.202, 13.016], [0.486, -7.349, 12.965], [2.255, -3.442, 12.961], [-2.552, -3.464, 12.896], [5.458, -7.281, 12.898], [-1.147, -5.366, 15.671], [1.762, -0.571, 15.338], [2.18, -9.378, 15.628], [3.355, -5.739, 15.619], [-1.137, -6.596, 14.002], [0.946, -2.373, 14.232], [-4.135, -2.91, 14.006], [3.725, -6.61, 13.812], [1.343, -7.822, 14.784], [-3.673, -7.778, 14.764], [-1.403, -3.722, 14.601], [-6.772, -3.716, 14.714], [0.871, -5.363, 15.542], [-3.343, -5.409, 15.637], [-2.177, -1.256, 15.516], [-1.454, -9.081, 15.588], [-3.634, -10.536, 17.402], [-5.251, -7.024, 17.039], [-6.113, -9.68, 17.957], [-6.873, -12.283, 17.585], [-7.357, -3.553, 17.324], [-7.799, -6.306, 17.409], [-8.668, -8.811, 17.701], [-2.686, -7.59, 17.524], [-10.648, -5.593, 17.606], [-4.798, -4.297, 17.508], [-1.846, -9.516, 19.529], [-3.722, -5.947, 19.561], [-4.365, -8.594, 19.611], [-5.157, -11.447, 19.672], [-5.553, -2.609, 19.59], [-6.318, -5.228, 19.549], [-7.001, -7.826, 19.655], [-7.884, -10.664, 19.689], [-8.884, -4.484, 19.522], [-9.672, -7.151, 19.595], [-3.511, -10.413, 21.611], [-5.35, -6.958, 21.611], [-6.126, -9.645, 21.611], [-6.902, -12.332, 21.611], [-7.188, -3.502, 21.611], [-7.964, -6.19, 21.611], [-8.74, -8.877, 21.611], [-2.735, -7.725, 21.611], [-10.579, -5.422, 21.611], [-4.574, -4.27, 21.611], [-1.816, -9.453, 23.574], [-3.654, -5.998, 23.574], [-4.43, -8.685, 23.574], [-5.206, -11.373, 23.574], [-5.493, -2.542, 23.574], [-6.269, -5.23, 23.574], [-7.045, -7.917, 23.574], [-7.821, -10.605, 23.574], [-8.884, -4.462, 23.574], [-9.66, -7.149, 23.574]]}, "structure_relaxed_by_DFT": {"cell_angstrom": [[-6.781, -3.839, 0.0], [6.292, -7.678, 0.0], [0.0, 0.0, 29.074]], "elements": ["Mo", "Mo", "Mo", "Mo", "N", "N", "N", "N", "N", "N", "N", "N", "Mo", "Mo", "Mo", "Mo", "Mo", "Mo", "Mo", "Mo", "Mo", "Mo", "Mo", "Mo", "Mo", "Mo", "Mo", "Mo", "N", "N", "N", "N", "N", "N", "N", "N", "Mo", "Mo", "Mo", "Mo", "Mo", "Mo", "Mo", "Mo", "Mo", "Mo", "Mo", "Mo", "Mo", "Mo", "Mo", "Mo", "N", "N", "N", "N", "N", "N", "N", "N", "Mo", "Mo", "Mo", "Mo", "Mo", "Mo", "Mo", "Mo", "Mo", "Mo", "Mo", "Mo", "Pt", "Pt", "Pt", "Pt", "Pt", "Pt", "Pt", "Pt", "Pt", "Pt", "Pt", "Pt", "Pt", "Pt", "Pt", "Pt", "Pt", "Pt", "Pt", "Pt", "Pt", "Pt", "Pt", "Pt", "Pt", "Pt", "Pt", "Pt", "Pt", "Pt", "Pt", "Pt", "Pt", "Pt", "Pt", "Pt", "Pt", "Pt", "Pt", "Pt"], "positions_angstrom": [[0.931, -7.499, 5.693], [2.749, -3.659, 5.693], [-2.215, -3.659, 5.693], [5.895, -7.499, 5.693], [1.841, -5.582, 5.5], [-3.122, -5.582, 5.5], [-1.305, -1.743, 5.5], [0.024, -9.421, 5.5], [-0.752, -6.705, 6.407], [1.065, -2.866, 6.407], [-3.898, -2.866, 6.407], [4.211, -6.705, 6.407], [0.201, -4.809, 6.519], [-4.762, -4.809, 6.519], [3.347, -8.648, 6.519], [-1.616, -8.648, 6.519], [-2.34, -5.95, 7.386], [-0.522, -2.111, 7.386], [0.806, -9.79, 7.386], [2.624, -5.95, 7.386], [0.314, -7.211, 8.244], [2.132, -3.372, 8.244], [-2.832, -3.372, 8.244], [5.278, -7.211, 8.244], [-0.308, -4.564, 9.161], [-5.272, -4.564, 9.161], [2.838, -8.403, 9.161], [-2.126, -8.403, 9.161], [-1.33, -6.432, 9.241], [0.487, -2.593, 9.241], [-4.476, -2.593, 9.241], [3.633, -6.432, 9.241], [1.153, -7.596, 10.17], [2.971, -3.756, 10.17], [-1.993, -3.756, 10.17], [6.117, -7.596, 10.17], [1.974, -5.634, 10.222], [-2.989, -5.634, 10.222], [-1.172, -1.795, 10.222], [0.157, -9.474, 10.222], [-0.531, -6.823, 11.164], [1.296, -2.96, 11.192], [-3.663, -2.941, 11.168], [4.45, -6.776, 11.112], [-0.943, -4.288, 11.946], [-5.906, -4.263, 12.018], [2.188, -8.078, 12.028], [-2.798, -8.107, 12.025], [1.269, -5.324, 12.926], [-3.522, -5.384, 12.83], [-1.741, -1.454, 12.879], [-0.454, -9.213, 12.971], [0.487, -7.34, 12.971], [2.26, -3.446, 12.95], [-2.575, -3.456, 12.888], [5.458, -7.278, 12.898], [-1.236, -5.366, 15.632], [1.771, -0.581, 15.324], [2.215, -9.371, 15.58], [3.325, -5.772, 15.596], [-1.178, -6.611, 13.948], [0.927, -2.428, 14.201], [-4.163, -2.895, 13.976], [3.697, -6.62, 13.791], [1.315, -7.827, 14.794], [-3.71, -7.804, 14.761], [-1.404, -3.707, 14.572], [-6.767, -3.693, 14.724], [0.789, -5.362, 15.499], [-3.362, -5.439, 15.616], [-2.155, -1.283, 15.5], [-1.484, -9.038, 15.552], [-3.568, -10.51, 17.416], [-5.296, -7.012, 16.986], [-6.06, -9.67, 17.877], [-6.883, -12.238, 17.522], [-7.29, -3.534, 17.29], [-7.817, -6.283, 17.422], [-8.649, -8.805, 17.65], [-2.719, -7.576, 17.472], [-10.684, -5.514, 17.567], [-4.75, -4.263, 17.51], [-1.812, -9.491, 19.462], [-3.696, -5.957, 19.518], [-4.342, -8.606, 19.559], [-5.147, -11.443, 19.617], [-5.526, -2.598, 19.559], [-6.291, -5.242, 19.51], [-6.986, -7.845, 19.604], [-7.853, -10.642, 19.625], [-8.853, -4.456, 19.482], [-9.642, -7.139, 19.549], [-3.491, -10.415, 21.532], [-5.33, -6.96, 21.532], [-6.106, -9.648, 21.532], [-6.882, -12.335, 21.532], [-7.168, -3.505, 21.532], [-7.944, -6.192, 21.532], [-8.72, -8.88, 21.532], [-2.715, -7.728, 21.532], [-10.559, -5.424, 21.532], [-4.554, -4.273, 21.532], [-1.796, -9.456, 23.495], [-3.634, -6.0, 23.495], [-4.41, -8.688, 23.495], [-5.186, -11.375, 23.495], [-5.473, -2.545, 23.495], [-6.249, -5.232, 23.495], [-7.025, -7.92, 23.495], [-7.801, -10.607, 23.495], [-8.864, -4.464, 23.495], [-9.64, -7.152, 23.495]]}, "notes_on_the_results": {"warnings": ["By PET-MAD's energies of known phases, these two would react, by 0.23 eV an atom. This is their contact before any new phase has grown."]}, "run_times": ["search of a film's placings with PET-MAD (112 atoms): 161 s on 16 vCPUs (AMD EPYC).", "r²SCAN+rVV10 relaxation of a slab, 5 runs (40 to 112 atoms): 41 to 1,364 s each on 16 vCPUs (Intel Xeon)."]}